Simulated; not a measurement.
{"series": "Oxygen vacancies in amorphous Sn–Zn oxides", "what_changes": "Zn's share of the cations, with the O that keeps every cation fully oxidised, and the cells' size and rate of cooling where the members' names differ in them. Size alone can do as much as a cation, since In-rich cells of 60 metal atoms quenched 2 to 3% denser than those of 72. Films of In, Ga and Zn alone, but for In₂O₃ in its smaller cells, were quenched by another version of the learned potential", "about": "These values are gathered from the members' own records, and the series may have further members that aren't given here. A pair of members is compared in the methods that have both. The methods disagree on it if two put it in opposite orders, each by more than any stated margin, and it's otherwise too close to tell if one is within that margin. Signs are counted likewise. A percentage is null where the mean size is within the margin. Agreement between methods doesn't show that they're right.", "quantities": [{"quantity": "the share of sites that aren't at charge +2 with the Fermi level at the conduction edge, before any hop, in %", "methods_and_checks": ["Plane-wave PAW DFT, in periodic amorphous cells of 52 to 72 metal atoms that a learned potential quenched and r²SCAN relaxed. r²SCAN found the structures, and the hybrids are single points there. DD-PBE0 has 1/ε∞ of exact exchange, and HISS is a double range-separated hybrid. \"HSE06, relaxed\" is no single point, but has each structure converged again in HSE06. At each charge DFT relaxed starting structures about the site, and for a full shell that stayed there a learned potential proposed more. The lowest form at the site was taken, which needn't be the lowest in the cell. Where hops were searched, it then settled, step by step, into any lower minimum that it reaches with its electrons kept, either over less than 0.2 eV or, if that minimum is no hop away, by a way no higher than its lowest hop. Values are for the settled form unless they say otherwise. A vacancy lies at that O site of the perfect film which is left over when all O are matched to those by the least movement, so it can move while trapped electrons stay on some of the same metals. An ionised one often settles at another site, and its main level then includes that move. Annealing, which wasn't done, would let an ionised one find lower sites and the glass close up further about it, and so raise its levels. Where no other start held two electrons, some moved metals or an O by 1 to 3 Å to make room for them, and how fast such a form arises is unknown. A formation energy has the Fermi level at the conduction edge, counts O from ½O₂ and H from ½H₂ at rest, and has Kumagai and Oba's correction for a charge's images. A level (q/q′) is the Fermi level at which those charges tie. Levels are counted from the same method's conduction edge in the perfect cell, with its atoms at rest, so a negative one is in the gap and a positive one in the band. A site that traps nothing in r²SCAN counts as a donor in the hybrids too, in which no search was made. A random sample of defects was repeated, across some tens of amorphous oxides of In or Sn with various other cations. From each method's conduction edge, 136 levels lay on average 0.53 eV higher in r²SCAN than in the RPA with G₀W₀'s edge, and 0.38 higher in HSE06 (20 and 14% of G₀W₀'s gap). DD-PBE0's and HISS's differed from the RPA's by 2 and 4% of it (root mean squares), though their gaps are 19 and 23% wider. None of those was a one-electron level, or that of a hydroxyl's own search. Shallow forms may ionise in a larger cell. Nothing that this method gives for defects in this film has been checked against measurements. Against six measured amorphous oxides with Sn or Mg, HSE06's gaps were on average 31% too narrow, and HISS's and DD-PBE0's 12 and 15% off (root mean squares). What follows is of the same method in oxides of In, Ga and Zn alone. We found no measured thermodynamic level or formation energy of this defect in an amorphous film, so those and their trends with composition are unchecked. In crystalline ZnO, each method makes the vacancy deep, with no stable +1 charge, as is observed. Its filled level's depth there was 32% (1.0 eV) less than its absorption peak's energy in HSE06, which misses our bar of 0.8 eV, and 9 to 11% less in DD-PBE0 and HISS. With no bar set, 53 neutral vacancies' filled levels in amorphous InGaZnO₄ were compared with the mean optical depths of states in two sorts of transistor, which were put down to vacancies only by comparison with DFT. On average HSE06's were 17 and 31% too shallow, DD-PBE0's 36 and 13% too deep, and HISS's within 15%. HSE06's gap of amorphous InGaZnO₄ is 21% under measured ones, and DD-PBE0's and HISS's are 8 to 9% over."], "members": [{"member": "SnO₂, in cells of 156 atoms, cooled at 30 K/ps", "note": "Of 24 sites.", "r²SCAN": 4.0, "HSE06": 8.0, "DD-PBE0": 29.0, "HISS": 33.0}, {"member": "Sn:Zn = 2:1, in cells of 152 atoms, cooled at 30 K/ps", "note": "Of 12 sites.", "r²SCAN": 8.0, "HSE06": 8.0, "DD-PBE0": 50.0, "HISS": 42.0}, {"member": "Sn:Zn = 1:1, in cells of 155 atoms, cooled at 30 K/ps", "note": "Of 24 sites.", "r²SCAN": 33.0, "HSE06": 58.0, "DD-PBE0": 83.0, "HISS": 88.0}, {"member": "Sn:Zn = 1:2, in cells of 154 atoms, cooled at 30 K/ps", "note": "Of 24 sites.", "r²SCAN": 33.0, "HSE06": 58.0, "HISS": 62.0}]}, {"quantity": "the mean over sites of the level (+2/0) from the conduction edge, in eV", "methods_and_checks": ["Plane-wave PAW DFT, in periodic amorphous cells of 52 to 72 metal atoms that a learned potential quenched and r²SCAN relaxed. r²SCAN found the structures, and the hybrids are single points there. DD-PBE0 has 1/ε∞ of exact exchange, and HISS is a double range-separated hybrid. \"HSE06, relaxed\" is no single point, but has each structure converged again in HSE06. At each charge DFT relaxed starting structures about the site, and for a full shell that stayed there a learned potential proposed more. The lowest form at the site was taken, which needn't be the lowest in the cell. Where hops were searched, it then settled, step by step, into any lower minimum that it reaches with its electrons kept, either over less than 0.2 eV or, if that minimum is no hop away, by a way no higher than its lowest hop. Values are for the settled form unless they say otherwise. A vacancy lies at that O site of the perfect film which is left over when all O are matched to those by the least movement, so it can move while trapped electrons stay on some of the same metals. An ionised one often settles at another site, and its main level then includes that move. Annealing, which wasn't done, would let an ionised one find lower sites and the glass close up further about it, and so raise its levels. Where no other start held two electrons, some moved metals or an O by 1 to 3 Å to make room for them, and how fast such a form arises is unknown. A formation energy has the Fermi level at the conduction edge, counts O from ½O₂ and H from ½H₂ at rest, and has Kumagai and Oba's correction for a charge's images. A level (q/q′) is the Fermi level at which those charges tie. Levels are counted from the same method's conduction edge in the perfect cell, with its atoms at rest, so a negative one is in the gap and a positive one in the band. A site that has no such form, as one that traps nothing, has no value. Two sites of a cell that give the same values, as where they lead to one form, count once. The methods share their sites, so they can agree on a difference that is only the sites' scatter, and the margin is only about one standard error of a difference. A random sample of defects was repeated, across some tens of amorphous oxides of In or Sn with various other cations. From each method's conduction edge, 136 levels lay on average 0.53 eV higher in r²SCAN than in the RPA with G₀W₀'s edge, and 0.38 higher in HSE06 (20 and 14% of G₀W₀'s gap). DD-PBE0's and HISS's differed from the RPA's by 2 and 4% of it (root mean squares), though their gaps are 19 and 23% wider. None of those was a one-electron level, or that of a hydroxyl's own search. Shallow forms may ionise in a larger cell. Nothing that this method gives for defects in this film has been checked against measurements. Against six measured amorphous oxides with Sn or Mg, HSE06's gaps were on average 31% too narrow, and HISS's and DD-PBE0's 12 and 15% off (root mean squares). What follows is of the same method in oxides of In, Ga and Zn alone. We found no measured thermodynamic level or formation energy of this defect in an amorphous film, so those and their trends with composition are unchecked. In crystalline ZnO, each method makes the vacancy deep, with no stable +1 charge, as is observed. Its filled level's depth there was 32% (1.0 eV) less than its absorption peak's energy in HSE06, which misses our bar of 0.8 eV, and 9 to 11% less in DD-PBE0 and HISS. With no bar set, 53 neutral vacancies' filled levels in amorphous InGaZnO₄ were compared with the mean optical depths of states in two sorts of transistor, which were put down to vacancies only by comparison with DFT. On average HSE06's were 17 and 31% too shallow, DD-PBE0's 36 and 13% too deep, and HISS's within 15%. HSE06's gap of amorphous InGaZnO₄ is 21% under measured ones, and DD-PBE0's and HISS's are 8 to 9% over."], "members": [{"member": "SnO₂, in cells of 156 atoms, cooled at 30 K/ps", "note": "Over 20 of 24 sites, with a standard error of about 0.14. At 5 of the film's sites the form at charge 0 lies over 1 eV above another trap that its search found, and such sites raise the mean. At 6 of those 20 sites it rests on a form that is shallow in r²SCAN, with a filled level over the conduction edge or within 0.3 eV of it, and half or more of such forms ionised in a larger cell of an In–Ga–Zn oxide.", "r²SCAN": 0.88, "HSE06": 0.76, "DD-PBE0": 0.43, "HISS": 0.48, "HSE06, relaxed": 0.7}, {"member": "Sn:Zn = 2:1, in cells of 152 atoms, cooled at 30 K/ps", "note": "Over 12 of 12 sites, with a standard error of about 0.13. At 3 of those 12 sites it rests on a form that is shallow in r²SCAN, with a filled level over the conduction edge or within 0.3 eV of it, and half or more of such forms ionised in a larger cell of an In–Ga–Zn oxide.", "r²SCAN": 0.57, "HSE06": 0.43, "DD-PBE0": 0.09, "HISS": 0.15, "HSE06, relaxed": 0.37}, {"member": "Sn:Zn = 1:1, in cells of 155 atoms, cooled at 30 K/ps", "note": "Over 23 of 24 sites, with a standard error of about 0.08. At 3 of those 23 sites it rests on a form that is shallow in r²SCAN, with a filled level over the conduction edge or within 0.3 eV of it, and half or more of such forms ionised in a larger cell of an In–Ga–Zn oxide.", "r²SCAN": 0.18, "HSE06": -0.01, "DD-PBE0": -0.36, "HISS": -0.34, "HSE06, relaxed": -0.06}, {"member": "Sn:Zn = 1:2, in cells of 154 atoms, cooled at 30 K/ps", "note": "Over 24 of 24 sites, with a standard error of about 0.09. At 1 of those 24 sites it rests on a form that is shallow in r²SCAN, with a filled level over the conduction edge or within 0.3 eV of it, and half or more of such forms ionised in a larger cell of an In–Ga–Zn oxide.", "r²SCAN": 0.19, "HSE06": 0.0, "DD-PBE0": -0.37, "HISS": -0.3, "HSE06, relaxed": -0.05}], "agreement": {"margin": 0.19, "all methods": {"on_each_member's_sign": {"agree": 1, "disagree": 0, "too_close_to_tell": 3}, "on_each_pair's_order": {"agree": 5, "disagree": 0, "too_close_to_tell": 1}}, "HSE06 against r²SCAN": {"on_each_member's_sign": {"agree": 2, "disagree": 0, "too_close_to_tell": 2}, "on_each_pair's_order": {"agree": 5, "disagree": 0, "too_close_to_tell": 1}, "mean_difference": -0.16, "mean_absolute_difference_as_percent_of_the_mean_size": 35.2, "mean_absolute_difference_in_changes_between_members_as_percent_of_their_mean_size": 10.5}, "DD-PBE0 against r²SCAN": {"on_each_member's_sign": {"agree": 1, "disagree": 0, "too_close_to_tell": 3}, "on_each_pair's_order": {"agree": 5, "disagree": 0, "too_close_to_tell": 1}, "mean_difference": -0.508, "mean_absolute_difference_as_percent_of_the_mean_size": 111.5, "mean_absolute_difference_in_changes_between_members_as_percent_of_their_mean_size": 15.7}, "HISS against r²SCAN": {"on_each_member's_sign": {"agree": 1, "disagree": 0, "too_close_to_tell": 3}, "on_each_pair's_order": {"agree": 5, "disagree": 0, "too_close_to_tell": 1}, "mean_difference": -0.458, "mean_absolute_difference_as_percent_of_the_mean_size": 100.5, "mean_absolute_difference_in_changes_between_members_as_percent_of_their_mean_size": 17.3}, "HSE06, relaxed against r²SCAN": {"on_each_member's_sign": {"agree": 2, "disagree": 0, "too_close_to_tell": 2}, "on_each_pair's_order": {"agree": 5, "disagree": 0, "too_close_to_tell": 1}, "mean_difference": -0.215, "mean_absolute_difference_as_percent_of_the_mean_size": 47.3, "mean_absolute_difference_in_changes_between_members_as_percent_of_their_mean_size": 8.9}}}, {"quantity": "the mean over sites of the level (+2/0) from the conduction edge once each charge has made the most downhill of its lowest few hops, if any, in eV", "methods_and_checks": ["Plane-wave PAW DFT, in periodic amorphous cells of 52 to 72 metal atoms that a learned potential quenched and r²SCAN relaxed. r²SCAN found the structures, and the hybrids are single points there. DD-PBE0 has 1/ε∞ of exact exchange, and HISS is a double range-separated hybrid. \"HSE06, relaxed\" is no single point, but has each structure converged again in HSE06. At each charge DFT relaxed starting structures about the site, and for a full shell that stayed there a learned potential proposed more. The lowest form at the site was taken, which needn't be the lowest in the cell. Where hops were searched, it then settled, step by step, into any lower minimum that it reaches with its electrons kept, either over less than 0.2 eV or, if that minimum is no hop away, by a way no higher than its lowest hop. Values are for the settled form unless they say otherwise. A vacancy lies at that O site of the perfect film which is left over when all O are matched to those by the least movement, so it can move while trapped electrons stay on some of the same metals. An ionised one often settles at another site, and its main level then includes that move. Annealing, which wasn't done, would let an ionised one find lower sites and the glass close up further about it, and so raise its levels. Where no other start held two electrons, some moved metals or an O by 1 to 3 Å to make room for them, and how fast such a form arises is unknown. A formation energy has the Fermi level at the conduction edge, counts O from ½O₂ and H from ½H₂ at rest, and has Kumagai and Oba's correction for a charge's images. A level (q/q′) is the Fermi level at which those charges tie. Levels are counted from the same method's conduction edge in the perfect cell, with its atoms at rest, so a negative one is in the gap and a positive one in the band. A site that has no such form, as one that traps nothing, has no value. Two sites of a cell that give the same values, as where they lead to one form, count once. The methods share their sites, so they can agree on a difference that is only the sites' scatter, and the margin is only about one standard error of a difference. A random sample of defects was repeated, across some tens of amorphous oxides of In or Sn with various other cations. From each method's conduction edge, 136 levels lay on average 0.53 eV higher in r²SCAN than in the RPA with G₀W₀'s edge, and 0.38 higher in HSE06 (20 and 14% of G₀W₀'s gap). DD-PBE0's and HISS's differed from the RPA's by 2 and 4% of it (root mean squares), though their gaps are 19 and 23% wider. None of those was a one-electron level, or that of a hydroxyl's own search. Shallow forms may ionise in a larger cell. Nothing that this method gives for defects in this film has been checked against measurements. Against six measured amorphous oxides with Sn or Mg, HSE06's gaps were on average 31% too narrow, and HISS's and DD-PBE0's 12 and 15% off (root mean squares). What follows is of the same method in oxides of In, Ga and Zn alone. We found no measured thermodynamic level or formation energy of this defect in an amorphous film, so those and their trends with composition are unchecked. In crystalline ZnO, each method makes the vacancy deep, with no stable +1 charge, as is observed. Its filled level's depth there was 32% (1.0 eV) less than its absorption peak's energy in HSE06, which misses our bar of 0.8 eV, and 9 to 11% less in DD-PBE0 and HISS. With no bar set, 53 neutral vacancies' filled levels in amorphous InGaZnO₄ were compared with the mean optical depths of states in two sorts of transistor, which were put down to vacancies only by comparison with DFT. On average HSE06's were 17 and 31% too shallow, DD-PBE0's 36 and 13% too deep, and HISS's within 15%. HSE06's gap of amorphous InGaZnO₄ is 21% under measured ones, and DD-PBE0's and HISS's are 8 to 9% over."], "members": [{"member": "SnO₂, in cells of 156 atoms, cooled at 30 K/ps", "note": "Over 20 of 24 sites, with a standard error of about 0.12. At 5 of the film's sites the form at charge 0 lies over 1 eV above another trap that its search found, and such sites raise the mean. At 6 of those 20 sites it rests on a form that is shallow in r²SCAN, with a filled level over the conduction edge or within 0.3 eV of it, and half or more of such forms ionised in a larger cell of an In–Ga–Zn oxide.", "r²SCAN": 1.01, "HSE06": 0.87, "DD-PBE0": 0.53, "HISS": 0.57, "HSE06, relaxed": 0.8}, {"member": "Sn:Zn = 2:1, in cells of 152 atoms, cooled at 30 K/ps", "note": "Over 12 of 12 sites, with a standard error of about 0.13. At 3 of those 12 sites it rests on a form that is shallow in r²SCAN, with a filled level over the conduction edge or within 0.3 eV of it, and half or more of such forms ionised in a larger cell of an In–Ga–Zn oxide.", "r²SCAN": 0.78, "HSE06": 0.63, "DD-PBE0": 0.29, "HISS": 0.33, "HSE06, relaxed": 0.58}, {"member": "Sn:Zn = 1:1, in cells of 155 atoms, cooled at 30 K/ps", "note": "Over 21 of 24 sites, with a standard error of about 0.07. At 3 of those 21 sites it rests on a form that is shallow in r²SCAN, with a filled level over the conduction edge or within 0.3 eV of it, and half or more of such forms ionised in a larger cell of an In–Ga–Zn oxide.", "r²SCAN": 0.41, "HSE06": 0.24, "DD-PBE0": -0.11, "HISS": -0.08, "HSE06, relaxed": 0.19}, {"member": "Sn:Zn = 1:2, in cells of 154 atoms, cooled at 30 K/ps", "note": "Over 24 of 24 sites, with a standard error of about 0.09. At 1 of those 24 sites it rests on a form that is shallow in r²SCAN, with a filled level over the conduction edge or within 0.3 eV of it, and half or more of such forms ionised in a larger cell of an In–Ga–Zn oxide.", "r²SCAN": 0.29, "HSE06": 0.09, "DD-PBE0": -0.28, "HISS": -0.21, "HSE06, relaxed": 0.04}], "agreement": {"margin": 0.18, "all methods": {"on_each_member's_sign": {"agree": 2, "disagree": 1, "too_close_to_tell": 1}, "on_each_pair's_order": {"agree": 5, "disagree": 0, "too_close_to_tell": 1}}, "HSE06 against r²SCAN": {"on_each_member's_sign": {"agree": 3, "disagree": 0, "too_close_to_tell": 1}, "on_each_pair's_order": {"agree": 5, "disagree": 0, "too_close_to_tell": 1}, "mean_difference": -0.165, "mean_absolute_difference_as_percent_of_the_mean_size": 26.5, "mean_absolute_difference_in_changes_between_members_as_percent_of_their_mean_size": 7.9}, "DD-PBE0 against r²SCAN": {"on_each_member's_sign": {"agree": 2, "disagree": 1, "too_close_to_tell": 1}, "on_each_pair's_order": {"agree": 5, "disagree": 0, "too_close_to_tell": 1}, "mean_difference": -0.515, "mean_absolute_difference_as_percent_of_the_mean_size": 82.7, "mean_absolute_difference_in_changes_between_members_as_percent_of_their_mean_size": 11.9}, "HISS against r²SCAN": {"on_each_member's_sign": {"agree": 2, "disagree": 1, "too_close_to_tell": 1}, "on_each_pair's_order": {"agree": 5, "disagree": 0, "too_close_to_tell": 1}, "mean_difference": -0.47, "mean_absolute_difference_as_percent_of_the_mean_size": 75.5, "mean_absolute_difference_in_changes_between_members_as_percent_of_their_mean_size": 8.7}, "HSE06, relaxed against r²SCAN": {"on_each_member's_sign": {"agree": 3, "disagree": 0, "too_close_to_tell": 1}, "on_each_pair's_order": {"agree": 5, "disagree": 0, "too_close_to_tell": 1}, "mean_difference": -0.22, "mean_absolute_difference_as_percent_of_the_mean_size": 35.3, "mean_absolute_difference_in_changes_between_members_as_percent_of_their_mean_size": 6.3}}}, {"quantity": "the mean over sites of the level (+2/0) from the conduction edge with both charges at the chosen site, before any settling elsewhere, in eV", "methods_and_checks": ["Plane-wave PAW DFT, in periodic amorphous cells of 52 to 72 metal atoms that a learned potential quenched and r²SCAN relaxed. r²SCAN found the structures, and the hybrids are single points there. DD-PBE0 has 1/ε∞ of exact exchange, and HISS is a double range-separated hybrid. \"HSE06, relaxed\" is no single point, but has each structure converged again in HSE06. At each charge DFT relaxed starting structures about the site, and for a full shell that stayed there a learned potential proposed more. The lowest form at the site was taken, which needn't be the lowest in the cell. Where hops were searched, it then settled, step by step, into any lower minimum that it reaches with its electrons kept, either over less than 0.2 eV or, if that minimum is no hop away, by a way no higher than its lowest hop. Values are for the settled form unless they say otherwise. A vacancy lies at that O site of the perfect film which is left over when all O are matched to those by the least movement, so it can move while trapped electrons stay on some of the same metals. An ionised one often settles at another site, and its main level then includes that move. Annealing, which wasn't done, would let an ionised one find lower sites and the glass close up further about it, and so raise its levels. Where no other start held two electrons, some moved metals or an O by 1 to 3 Å to make room for them, and how fast such a form arises is unknown. A formation energy has the Fermi level at the conduction edge, counts O from ½O₂ and H from ½H₂ at rest, and has Kumagai and Oba's correction for a charge's images. A level (q/q′) is the Fermi level at which those charges tie. Levels are counted from the same method's conduction edge in the perfect cell, with its atoms at rest, so a negative one is in the gap and a positive one in the band. A site that has no such form, as one that traps nothing, has no value. Two sites of a cell that give the same values, as where they lead to one form, count once. The methods share their sites, so they can agree on a difference that is only the sites' scatter, and the margin is only about one standard error of a difference. A random sample of defects was repeated, across some tens of amorphous oxides of In or Sn with various other cations. From each method's conduction edge, 136 levels lay on average 0.53 eV higher in r²SCAN than in the RPA with G₀W₀'s edge, and 0.38 higher in HSE06 (20 and 14% of G₀W₀'s gap). DD-PBE0's and HISS's differed from the RPA's by 2 and 4% of it (root mean squares), though their gaps are 19 and 23% wider. None of those was a one-electron level, or that of a hydroxyl's own search. Shallow forms may ionise in a larger cell. Nothing that this method gives for defects in this film has been checked against measurements. Against six measured amorphous oxides with Sn or Mg, HSE06's gaps were on average 31% too narrow, and HISS's and DD-PBE0's 12 and 15% off (root mean squares). What follows is of the same method in oxides of In, Ga and Zn alone. We found no measured thermodynamic level or formation energy of this defect in an amorphous film, so those and their trends with composition are unchecked. In crystalline ZnO, each method makes the vacancy deep, with no stable +1 charge, as is observed. Its filled level's depth there was 32% (1.0 eV) less than its absorption peak's energy in HSE06, which misses our bar of 0.8 eV, and 9 to 11% less in DD-PBE0 and HISS. With no bar set, 53 neutral vacancies' filled levels in amorphous InGaZnO₄ were compared with the mean optical depths of states in two sorts of transistor, which were put down to vacancies only by comparison with DFT. On average HSE06's were 17 and 31% too shallow, DD-PBE0's 36 and 13% too deep, and HISS's within 15%. HSE06's gap of amorphous InGaZnO₄ is 21% under measured ones, and DD-PBE0's and HISS's are 8 to 9% over."], "members": [{"member": "SnO₂, in cells of 156 atoms, cooled at 30 K/ps", "note": "Over 18 of 24 sites, with a standard error of about 0.13. At 5 of the film's sites the form at charge 0 lies over 1 eV above another trap that its search found, and such sites raise the mean. At 6 of those 18 sites it rests on a form that is shallow in r²SCAN, with a filled level over the conduction edge or within 0.3 eV of it, and half or more of such forms ionised in a larger cell of an In–Ga–Zn oxide.", "r²SCAN": 0.59, "HSE06": 0.44, "DD-PBE0": 0.11, "HISS": 0.12, "HSE06, relaxed": 0.37}, {"member": "Sn:Zn = 2:1, in cells of 152 atoms, cooled at 30 K/ps", "note": "Over 9 of 12 sites, with a standard error of about 0.09. At 2 of those 9 sites it rests on a form that is shallow in r²SCAN, with a filled level over the conduction edge or within 0.3 eV of it, and half or more of such forms ionised in a larger cell of an In–Ga–Zn oxide.", "r²SCAN": 0.28, "HSE06": 0.14, "DD-PBE0": -0.2, "HISS": -0.14, "HSE06, relaxed": 0.08}, {"member": "Sn:Zn = 1:1, in cells of 155 atoms, cooled at 30 K/ps", "note": "Over 21 of 24 sites, with a standard error of about 0.06. At 3 of those 21 sites it rests on a form that is shallow in r²SCAN, with a filled level over the conduction edge or within 0.3 eV of it, and half or more of such forms ionised in a larger cell of an In–Ga–Zn oxide.", "r²SCAN": 0.03, "HSE06": -0.16, "DD-PBE0": -0.51, "HISS": -0.5, "HSE06, relaxed": -0.21}, {"member": "Sn:Zn = 1:2, in cells of 154 atoms, cooled at 30 K/ps", "note": "Over 23 of 24 sites, with a standard error of about 0.06. At 1 of those 23 sites it rests on a form that is shallow in r²SCAN, with a filled level over the conduction edge or within 0.3 eV of it, and half or more of such forms ionised in a larger cell of an In–Ga–Zn oxide.", "r²SCAN": 0.04, "HSE06": -0.17, "DD-PBE0": -0.54, "HISS": -0.49, "HSE06, relaxed": -0.21}], "agreement": {"margin": 0.18, "all methods": {"on_each_member's_sign": {"agree": 0, "disagree": 1, "too_close_to_tell": 3}, "on_each_pair's_order": {"agree": 5, "disagree": 0, "too_close_to_tell": 1}}, "HSE06 against r²SCAN": {"on_each_member's_sign": {"agree": 1, "disagree": 0, "too_close_to_tell": 3}, "on_each_pair's_order": {"agree": 5, "disagree": 0, "too_close_to_tell": 1}, "mean_difference": -0.172, "mean_absolute_difference_as_percent_of_the_mean_size": 73.4, "mean_absolute_difference_in_changes_between_members_as_percent_of_their_mean_size": 13.0}, "DD-PBE0 against r²SCAN": {"on_each_member's_sign": {"agree": 0, "disagree": 1, "too_close_to_tell": 3}, "on_each_pair's_order": {"agree": 5, "disagree": 0, "too_close_to_tell": 1}, "mean_difference": -0.52, "mean_absolute_difference_as_percent_of_the_mean_size": 221.3, "mean_absolute_difference_in_changes_between_members_as_percent_of_their_mean_size": 18.8}, "HISS against r²SCAN": {"on_each_member's_sign": {"agree": 0, "disagree": 0, "too_close_to_tell": 4}, "on_each_pair's_order": {"agree": 5, "disagree": 0, "too_close_to_tell": 1}, "mean_difference": -0.488, "mean_absolute_difference_as_percent_of_the_mean_size": 207.4, "mean_absolute_difference_in_changes_between_members_as_percent_of_their_mean_size": 20.3}, "HSE06, relaxed against r²SCAN": {"on_each_member's_sign": {"agree": 1, "disagree": 0, "too_close_to_tell": 3}, "on_each_pair's_order": {"agree": 5, "disagree": 0, "too_close_to_tell": 1}, "mean_difference": -0.227, "mean_absolute_difference_as_percent_of_the_mean_size": 96.8, "mean_absolute_difference_in_changes_between_members_as_percent_of_their_mean_size": 8.9}}}, {"quantity": "the mean over sites of the formation energy at charge +2, in eV", "methods_and_checks": ["Plane-wave PAW DFT, in periodic amorphous cells of 52 to 72 metal atoms that a learned potential quenched and r²SCAN relaxed. r²SCAN found the structures, and the hybrids are single points there. DD-PBE0 has 1/ε∞ of exact exchange, and HISS is a double range-separated hybrid. \"HSE06, relaxed\" is no single point, but has each structure converged again in HSE06. At each charge DFT relaxed starting structures about the site, and for a full shell that stayed there a learned potential proposed more. The lowest form at the site was taken, which needn't be the lowest in the cell. Where hops were searched, it then settled, step by step, into any lower minimum that it reaches with its electrons kept, either over less than 0.2 eV or, if that minimum is no hop away, by a way no higher than its lowest hop. Values are for the settled form unless they say otherwise. A vacancy lies at that O site of the perfect film which is left over when all O are matched to those by the least movement, so it can move while trapped electrons stay on some of the same metals. An ionised one often settles at another site, and its main level then includes that move. Annealing, which wasn't done, would let an ionised one find lower sites and the glass close up further about it, and so raise its levels. Where no other start held two electrons, some moved metals or an O by 1 to 3 Å to make room for them, and how fast such a form arises is unknown. A formation energy has the Fermi level at the conduction edge, counts O from ½O₂ and H from ½H₂ at rest, and has Kumagai and Oba's correction for a charge's images. A level (q/q′) is the Fermi level at which those charges tie. Levels are counted from the same method's conduction edge in the perfect cell, with its atoms at rest, so a negative one is in the gap and a positive one in the band. A site that has no such form, as one that traps nothing, has no value. Two sites of a cell that give the same values, as where they lead to one form, count once. The methods share their sites, so they can agree on a difference that is only the sites' scatter, and the margin is only about one standard error of a difference. A random sample of defects was repeated, across some tens of amorphous oxides of In or Sn with various other cations. From each method's conduction edge, 136 levels lay on average 0.53 eV higher in r²SCAN than in the RPA with G₀W₀'s edge, and 0.38 higher in HSE06 (20 and 14% of G₀W₀'s gap). DD-PBE0's and HISS's differed from the RPA's by 2 and 4% of it (root mean squares), though their gaps are 19 and 23% wider. None of those was a one-electron level, or that of a hydroxyl's own search. Shallow forms may ionise in a larger cell. Nothing that this method gives for defects in this film has been checked against measurements. Against six measured amorphous oxides with Sn or Mg, HSE06's gaps were on average 31% too narrow, and HISS's and DD-PBE0's 12 and 15% off (root mean squares). What follows is of the same method in oxides of In, Ga and Zn alone. We found no measured thermodynamic level or formation energy of this defect in an amorphous film, so those and their trends with composition are unchecked. In crystalline ZnO, each method makes the vacancy deep, with no stable +1 charge, as is observed. Its filled level's depth there was 32% (1.0 eV) less than its absorption peak's energy in HSE06, which misses our bar of 0.8 eV, and 9 to 11% less in DD-PBE0 and HISS. With no bar set, 53 neutral vacancies' filled levels in amorphous InGaZnO₄ were compared with the mean optical depths of states in two sorts of transistor, which were put down to vacancies only by comparison with DFT. On average HSE06's were 17 and 31% too shallow, DD-PBE0's 36 and 13% too deep, and HISS's within 15%. HSE06's gap of amorphous InGaZnO₄ is 21% under measured ones, and DD-PBE0's and HISS's are 8 to 9% over."], "members": [{"member": "SnO₂, in cells of 156 atoms, cooled at 30 K/ps", "note": "Over 22 of 24 sites, with a standard error of about 0.12.", "r²SCAN": 1.53, "HSE06": 1.57, "DD-PBE0": 2.28, "HISS": 2.63, "HSE06, relaxed": 1.68}, {"member": "Sn:Zn = 2:1, in cells of 152 atoms, cooled at 30 K/ps", "note": "Over 12 of 12 sites, with a standard error of about 0.20.", "r²SCAN": 2.28, "HSE06": 2.38, "DD-PBE0": 3.11, "HISS": 3.44, "HSE06, relaxed": 2.52}, {"member": "Sn:Zn = 1:1, in cells of 155 atoms, cooled at 30 K/ps", "note": "Over 23 of 24 sites, with a standard error of about 0.15.", "r²SCAN": 2.95, "HSE06": 3.14, "DD-PBE0": 3.88, "HISS": 4.24, "HSE06, relaxed": 3.23}, {"member": "Sn:Zn = 1:2, in cells of 154 atoms, cooled at 30 K/ps", "note": "Over 24 of 24 sites, with a standard error of about 0.17.", "r²SCAN": 2.96, "HSE06": 3.18, "DD-PBE0": 3.98, "HISS": 4.22, "HSE06, relaxed": 3.27}], "agreement": {"margin": 0.28, "all methods": {"on_each_member's_sign": {"agree": 4, "disagree": 0}, "on_each_pair's_order": {"agree": 5, "disagree": 0, "too_close_to_tell": 1}}, "HSE06 against r²SCAN": {"on_each_member's_sign": {"agree": 4, "disagree": 0}, "on_each_pair's_order": {"agree": 5, "disagree": 0, "too_close_to_tell": 1}, "mean_difference": 0.138, "mean_absolute_difference_as_percent_of_the_mean_size": 5.7, "mean_absolute_difference_in_changes_between_members_as_percent_of_their_mean_size": 12.7}, "DD-PBE0 against r²SCAN": {"on_each_member's_sign": {"agree": 4, "disagree": 0}, "on_each_pair's_order": {"agree": 5, "disagree": 0, "too_close_to_tell": 1}, "mean_difference": 0.882, "mean_absolute_difference_as_percent_of_the_mean_size": 36.3, "mean_absolute_difference_in_changes_between_members_as_percent_of_their_mean_size": 18.3}, "HISS against r²SCAN": {"on_each_member's_sign": {"agree": 4, "disagree": 0}, "on_each_pair's_order": {"agree": 5, "disagree": 0, "too_close_to_tell": 1}, "mean_difference": 1.2, "mean_absolute_difference_as_percent_of_the_mean_size": 49.5, "mean_absolute_difference_in_changes_between_members_as_percent_of_their_mean_size": 13.5}, "HSE06, relaxed against r²SCAN": {"on_each_member's_sign": {"agree": 4, "disagree": 0}, "on_each_pair's_order": {"agree": 5, "disagree": 0, "too_close_to_tell": 1}, "mean_difference": 0.245, "mean_absolute_difference_as_percent_of_the_mean_size": 10.1, "mean_absolute_difference_in_changes_between_members_as_percent_of_their_mean_size": 10.5}}}, {"quantity": "the mean over sites of the formation energy at charge 0, in eV", "methods_and_checks": ["Plane-wave PAW DFT, in periodic amorphous cells of 52 to 72 metal atoms that a learned potential quenched and r²SCAN relaxed. r²SCAN found the structures, and the hybrids are single points there. DD-PBE0 has 1/ε∞ of exact exchange, and HISS is a double range-separated hybrid. \"HSE06, relaxed\" is no single point, but has each structure converged again in HSE06. At each charge DFT relaxed starting structures about the site, and for a full shell that stayed there a learned potential proposed more. The lowest form at the site was taken, which needn't be the lowest in the cell. Where hops were searched, it then settled, step by step, into any lower minimum that it reaches with its electrons kept, either over less than 0.2 eV or, if that minimum is no hop away, by a way no higher than its lowest hop. Values are for the settled form unless they say otherwise. A vacancy lies at that O site of the perfect film which is left over when all O are matched to those by the least movement, so it can move while trapped electrons stay on some of the same metals. An ionised one often settles at another site, and its main level then includes that move. Annealing, which wasn't done, would let an ionised one find lower sites and the glass close up further about it, and so raise its levels. Where no other start held two electrons, some moved metals or an O by 1 to 3 Å to make room for them, and how fast such a form arises is unknown. A formation energy has the Fermi level at the conduction edge, counts O from ½O₂ and H from ½H₂ at rest, and has Kumagai and Oba's correction for a charge's images. A level (q/q′) is the Fermi level at which those charges tie. Levels are counted from the same method's conduction edge in the perfect cell, with its atoms at rest, so a negative one is in the gap and a positive one in the band. A site that has no such form, as one that traps nothing, has no value. Two sites of a cell that give the same values, as where they lead to one form, count once. The methods share their sites, so they can agree on a difference that is only the sites' scatter, and the margin is only about one standard error of a difference. A random sample of defects was repeated, across some tens of amorphous oxides of In or Sn with various other cations. From each method's conduction edge, 136 levels lay on average 0.53 eV higher in r²SCAN than in the RPA with G₀W₀'s edge, and 0.38 higher in HSE06 (20 and 14% of G₀W₀'s gap). DD-PBE0's and HISS's differed from the RPA's by 2 and 4% of it (root mean squares), though their gaps are 19 and 23% wider. None of those was a one-electron level, or that of a hydroxyl's own search. Shallow forms may ionise in a larger cell. Nothing that this method gives for defects in this film has been checked against measurements. Against six measured amorphous oxides with Sn or Mg, HSE06's gaps were on average 31% too narrow, and HISS's and DD-PBE0's 12 and 15% off (root mean squares). What follows is of the same method in oxides of In, Ga and Zn alone. We found no measured thermodynamic level or formation energy of this defect in an amorphous film, so those and their trends with composition are unchecked. In crystalline ZnO, each method makes the vacancy deep, with no stable +1 charge, as is observed. Its filled level's depth there was 32% (1.0 eV) less than its absorption peak's energy in HSE06, which misses our bar of 0.8 eV, and 9 to 11% less in DD-PBE0 and HISS. With no bar set, 53 neutral vacancies' filled levels in amorphous InGaZnO₄ were compared with the mean optical depths of states in two sorts of transistor, which were put down to vacancies only by comparison with DFT. On average HSE06's were 17 and 31% too shallow, DD-PBE0's 36 and 13% too deep, and HISS's within 15%. HSE06's gap of amorphous InGaZnO₄ is 21% under measured ones, and DD-PBE0's and HISS's are 8 to 9% over."], "members": [{"member": "SnO₂, in cells of 156 atoms, cooled at 30 K/ps", "note": "Over 21 of 24 sites, with a standard error of about 0.22. At 5 of the film's sites the form at charge 0 lies over 1 eV above another trap that its search found, and such sites raise the mean. At 6 of those 21 sites it rests on a form that is shallow in r²SCAN, with a filled level over the conduction edge or within 0.3 eV of it, and half or more of such forms ionised in a larger cell of an In–Ga–Zn oxide.", "r²SCAN": 3.29, "HSE06": 3.08, "DD-PBE0": 3.12, "HISS": 3.57, "HSE06, relaxed": 3.07}, {"member": "Sn:Zn = 2:1, in cells of 152 atoms, cooled at 30 K/ps", "note": "Over 12 of 12 sites, with a standard error of about 0.16. At 3 of those 12 sites it rests on a form that is shallow in r²SCAN, with a filled level over the conduction edge or within 0.3 eV of it, and half or more of such forms ionised in a larger cell of an In–Ga–Zn oxide.", "r²SCAN": 3.42, "HSE06": 3.25, "DD-PBE0": 3.3, "HISS": 3.74, "HSE06, relaxed": 3.27}, {"member": "Sn:Zn = 1:1, in cells of 155 atoms, cooled at 30 K/ps", "note": "Over 24 of 24 sites, with a standard error of about 0.10. At 3 of those 24 sites it rests on a form that is shallow in r²SCAN, with a filled level over the conduction edge or within 0.3 eV of it, and half or more of such forms ionised in a larger cell of an In–Ga–Zn oxide.", "r²SCAN": 3.31, "HSE06": 3.12, "DD-PBE0": 3.16, "HISS": 3.54, "HSE06, relaxed": 3.11}, {"member": "Sn:Zn = 1:2, in cells of 154 atoms, cooled at 30 K/ps", "note": "Over 24 of 24 sites, with a standard error of about 0.07. At 1 of those 24 sites it rests on a form that is shallow in r²SCAN, with a filled level over the conduction edge or within 0.3 eV of it, and half or more of such forms ionised in a larger cell of an In–Ga–Zn oxide.", "r²SCAN": 3.34, "HSE06": 3.18, "DD-PBE0": 3.23, "HISS": 3.63, "HSE06, relaxed": 3.17}], "agreement": {"margin": 0.31, "all methods": {"on_each_member's_sign": {"agree": 4, "disagree": 0}, "on_each_pair's_order": {"agree": 0, "disagree": 0, "too_close_to_tell": 6}}, "HSE06 against r²SCAN": {"on_each_member's_sign": {"agree": 4, "disagree": 0}, "on_each_pair's_order": {"agree": 0, "disagree": 0, "too_close_to_tell": 6}, "mean_difference": -0.182, "mean_absolute_difference_as_percent_of_the_mean_size": 5.5, "mean_absolute_difference_in_changes_between_members_as_percent_of_their_mean_size": null}, "DD-PBE0 against r²SCAN": {"on_each_member's_sign": {"agree": 4, "disagree": 0}, "on_each_pair's_order": {"agree": 0, "disagree": 0, "too_close_to_tell": 6}, "mean_difference": -0.137, "mean_absolute_difference_as_percent_of_the_mean_size": 4.1, "mean_absolute_difference_in_changes_between_members_as_percent_of_their_mean_size": null}, "HISS against r²SCAN": {"on_each_member's_sign": {"agree": 4, "disagree": 0}, "on_each_pair's_order": {"agree": 0, "disagree": 0, "too_close_to_tell": 6}, "mean_difference": 0.28, "mean_absolute_difference_as_percent_of_the_mean_size": 8.4, "mean_absolute_difference_in_changes_between_members_as_percent_of_their_mean_size": null}, "HSE06, relaxed against r²SCAN": {"on_each_member's_sign": {"agree": 4, "disagree": 0}, "on_each_pair's_order": {"agree": 0, "disagree": 0, "too_close_to_tell": 6}, "mean_difference": -0.185, "mean_absolute_difference_as_percent_of_the_mean_size": 5.5, "mean_absolute_difference_in_changes_between_members_as_percent_of_their_mean_size": null}}}, {"quantity": "the mean over sites of the trapped electrons' Kohn–Sham level, where it's the highest filled one, at charge 0, from the conduction edge, in eV", "methods_and_checks": ["Plane-wave PAW DFT, in periodic amorphous cells of 52 to 72 metal atoms that a learned potential quenched and r²SCAN relaxed. r²SCAN found the structures, and the hybrids are single points there. DD-PBE0 has 1/ε∞ of exact exchange, and HISS is a double range-separated hybrid. \"HSE06, relaxed\" is no single point, but has each structure converged again in HSE06. At each charge DFT relaxed starting structures about the site, and for a full shell that stayed there a learned potential proposed more. The lowest form at the site was taken, which needn't be the lowest in the cell. Where hops were searched, it then settled, step by step, into any lower minimum that it reaches with its electrons kept, either over less than 0.2 eV or, if that minimum is no hop away, by a way no higher than its lowest hop. Values are for the settled form unless they say otherwise. A vacancy lies at that O site of the perfect film which is left over when all O are matched to those by the least movement, so it can move while trapped electrons stay on some of the same metals. An ionised one often settles at another site, and its main level then includes that move. Annealing, which wasn't done, would let an ionised one find lower sites and the glass close up further about it, and so raise its levels. Where no other start held two electrons, some moved metals or an O by 1 to 3 Å to make room for them, and how fast such a form arises is unknown. A formation energy has the Fermi level at the conduction edge, counts O from ½O₂ and H from ½H₂ at rest, and has Kumagai and Oba's correction for a charge's images. A level (q/q′) is the Fermi level at which those charges tie. Levels are counted from the same method's conduction edge in the perfect cell, with its atoms at rest, so a negative one is in the gap and a positive one in the band. A site that has no such form, as one that traps nothing, has no value. Two sites of a cell that give the same values, as where they lead to one form, count once. The methods share their sites, so they can agree on a difference that is only the sites' scatter, and the margin is only about one standard error of a difference. A random sample of defects was repeated, across some tens of amorphous oxides of In or Sn with various other cations. From each method's conduction edge, 136 levels lay on average 0.53 eV higher in r²SCAN than in the RPA with G₀W₀'s edge, and 0.38 higher in HSE06 (20 and 14% of G₀W₀'s gap). DD-PBE0's and HISS's differed from the RPA's by 2 and 4% of it (root mean squares), though their gaps are 19 and 23% wider. None of those was a one-electron level, or that of a hydroxyl's own search. Shallow forms may ionise in a larger cell. Nothing that this method gives for defects in this film has been checked against measurements. Against six measured amorphous oxides with Sn or Mg, HSE06's gaps were on average 31% too narrow, and HISS's and DD-PBE0's 12 and 15% off (root mean squares). What follows is of the same method in oxides of In, Ga and Zn alone. We found no measured thermodynamic level or formation energy of this defect in an amorphous film, so those and their trends with composition are unchecked. In crystalline ZnO, each method makes the vacancy deep, with no stable +1 charge, as is observed. Its filled level's depth there was 32% (1.0 eV) less than its absorption peak's energy in HSE06, which misses our bar of 0.8 eV, and 9 to 11% less in DD-PBE0 and HISS. With no bar set, 53 neutral vacancies' filled levels in amorphous InGaZnO₄ were compared with the mean optical depths of states in two sorts of transistor, which were put down to vacancies only by comparison with DFT. On average HSE06's were 17 and 31% too shallow, DD-PBE0's 36 and 13% too deep, and HISS's within 15%. HSE06's gap of amorphous InGaZnO₄ is 21% under measured ones, and DD-PBE0's and HISS's are 8 to 9% over."], "members": [{"member": "SnO₂, in cells of 156 atoms, cooled at 30 K/ps", "note": "Over 20 of 24 sites, with a standard error of about 0.09. It leaves out any site whose level is buried in the valence band in one of these methods, and so may be too shallow. At 6 of those 20 sites it rests on a form that is shallow in r²SCAN, with a filled level over the conduction edge or within 0.3 eV of it, and half or more of such forms ionised in a larger cell of an In–Ga–Zn oxide.", "r²SCAN": -0.43, "HSE06": -0.92, "DD-PBE0": -1.63, "HISS": -1.42, "HSE06, relaxed": -1.11}, {"member": "Sn:Zn = 2:1, in cells of 152 atoms, cooled at 30 K/ps", "note": "Over 11 of 12 sites, with a standard error of about 0.13. It leaves out any site whose level is buried in the valence band in one of these methods, and so may be too shallow. At 3 of those 11 sites it rests on a form that is shallow in r²SCAN, with a filled level over the conduction edge or within 0.3 eV of it, and half or more of such forms ionised in a larger cell of an In–Ga–Zn oxide.", "r²SCAN": -0.46, "HSE06": -0.97, "DD-PBE0": -1.7, "HISS": -1.46, "HSE06, relaxed": -1.13}, {"member": "Sn:Zn = 1:1, in cells of 155 atoms, cooled at 30 K/ps", "note": "Over 22 of 24 sites, with a standard error of about 0.10. It leaves out any site whose level is buried in the valence band in one of these methods, and so may be too shallow. At 3 of those 22 sites it rests on a form that is shallow in r²SCAN, with a filled level over the conduction edge or within 0.3 eV of it, and half or more of such forms ionised in a larger cell of an In–Ga–Zn oxide.", "r²SCAN": -0.69, "HSE06": -1.29, "DD-PBE0": -2.04, "HISS": -1.83, "HSE06, relaxed": -1.38}, {"member": "Sn:Zn = 1:2, in cells of 154 atoms, cooled at 30 K/ps", "note": "Over 21 of 24 sites, with a standard error of about 0.07. It leaves out any site whose level is buried in the valence band in one of these methods, and so may be too shallow. At 1 of those 21 sites it rests on a form that is shallow in r²SCAN, with a filled level over the conduction edge or within 0.3 eV of it, and half or more of such forms ionised in a larger cell of an In–Ga–Zn oxide.", "r²SCAN": -0.7, "HSE06": -1.34, "DD-PBE0": -2.14, "HISS": -1.89, "HSE06, relaxed": -1.42}], "agreement": {"margin": 0.19, "all methods": {"on_each_member's_sign": {"agree": 4, "disagree": 0}, "on_each_pair's_order": {"agree": 4, "disagree": 0, "too_close_to_tell": 2}}, "HSE06 against r²SCAN": {"on_each_member's_sign": {"agree": 4, "disagree": 0}, "on_each_pair's_order": {"agree": 4, "disagree": 0, "too_close_to_tell": 2}, "mean_difference": -0.56, "mean_absolute_difference_as_percent_of_the_mean_size": 98.2, "mean_absolute_difference_in_changes_between_members_as_percent_of_their_mean_size": null}, "DD-PBE0 against r²SCAN": {"on_each_member's_sign": {"agree": 4, "disagree": 0}, "on_each_pair's_order": {"agree": 4, "disagree": 0, "too_close_to_tell": 2}, "mean_difference": -1.31, "mean_absolute_difference_as_percent_of_the_mean_size": 229.4, "mean_absolute_difference_in_changes_between_members_as_percent_of_their_mean_size": null}, "HISS against r²SCAN": {"on_each_member's_sign": {"agree": 4, "disagree": 0}, "on_each_pair's_order": {"agree": 4, "disagree": 0, "too_close_to_tell": 2}, "mean_difference": -1.08, "mean_absolute_difference_as_percent_of_the_mean_size": 189.5, "mean_absolute_difference_in_changes_between_members_as_percent_of_their_mean_size": null}, "HSE06, relaxed against r²SCAN": {"on_each_member's_sign": {"agree": 4, "disagree": 0}, "on_each_pair's_order": {"agree": 4, "disagree": 0, "too_close_to_tell": 2}, "mean_difference": -0.69, "mean_absolute_difference_as_percent_of_the_mean_size": 121.1, "mean_absolute_difference_in_changes_between_members_as_percent_of_their_mean_size": null}}}, {"quantity": "the mean over sites of the barrier of the lowest hop found at charge +2 (the vacancy moves), in eV", "methods_and_checks": ["Plane-wave PAW DFT, in periodic amorphous cells of 52 to 72 metal atoms that a learned potential quenched and r²SCAN relaxed. r²SCAN found the structures, and the hybrids are single points there. DD-PBE0 has 1/ε∞ of exact exchange, and HISS is a double range-separated hybrid. \"HSE06, relaxed\" is no single point, but has each structure converged again in HSE06. At each charge DFT relaxed starting structures about the site, and for a full shell that stayed there a learned potential proposed more. The lowest form at the site was taken, which needn't be the lowest in the cell. Where hops were searched, it then settled, step by step, into any lower minimum that it reaches with its electrons kept, either over less than 0.2 eV or, if that minimum is no hop away, by a way no higher than its lowest hop. Values are for the settled form unless they say otherwise. A vacancy lies at that O site of the perfect film which is left over when all O are matched to those by the least movement, so it can move while trapped electrons stay on some of the same metals. An ionised one often settles at another site, and its main level then includes that move. Annealing, which wasn't done, would let an ionised one find lower sites and the glass close up further about it, and so raise its levels. Where no other start held two electrons, some moved metals or an O by 1 to 3 Å to make room for them, and how fast such a form arises is unknown. A hop moves an O or H by over 1.5 Å to another site, or changes what an H is bonded to. It keeps any trapped electrons at every minimum and saddle on its way, and in r²SCAN has a barrier back of at least 0.15 eV. Its barrier is r²SCAN's highest saddle over the start, with no zero-point energy or correction for images. Where it has several, those within 0.1 eV of that one were tested too, and some lower ones, as where its prefactor is large. Its rate adds the waiting time over any of them that lengthens the wait by a quarter or more in some method. An untested one may still be the slowest. A rate is along that one way, and counts no time in any minimum but the start. A hop's end may fall further. A single hop may be undone, so these aren't the activation energies of diffusion. A hop is a site's lowest of its sort in r²SCAN, even where the defect would sooner ionise. A site has no value where none of that sort was converged, and may have none where its search suggests a lower one, so those that have one needn't be typical. Nor has it one in a method in which the hop is shallow, with a filled level at its start or a counted saddle over the conduction edge or within 0.3 eV of it. Two sites of a cell that give the same values, as where they lead to one form, count once. The methods share their sites, so they can agree on a difference that is only the sites' scatter, and the margin is only about one standard error of a difference. A random sample of defects was repeated, across some tens of amorphous oxides of In or Sn with various other cations. Against the RPA at the same structures, 227 barriers differed by 14% of their mean in r²SCAN, 8% in HSE06, 7% in DD-PBE0 and 18% in HISS (root mean squares). On average r²SCAN's were 7% lower, and HISS's 7% higher. The following tests are of the same methods in amorphous In–Ga–Zn oxides, and not in this film. Converged again in cells eight times as large, in r²SCAN at the lower cutoff, 61 barriers moved by 0.10 eV (root mean square; 12% of their mean), and most where the defect rearranges the film widely. Nine more had saddles whose filled level lay over r²SCAN's conduction edge or within 0.3 eV of it, and at least four of those ionised. Even with their electrons kept at the defect, the nine fell by 25% on average (17% in HSE06 at those structures), and two by over 75%. Nothing that this method gives for defects in this film has been checked against measurements. Against six measured amorphous oxides with Sn or Mg, HSE06's gaps were on average 31% too narrow, and HISS's and DD-PBE0's 12 and 15% off (root mean squares). What follows is of the same method in oxides of In, Ga and Zn alone. We found no measured barrier or rate that is known to be this defect's, so these values are unchecked. Models of films' anneals and transistors' drift that were built on like calculations have missed their tests against measurements."], "members": [{"member": "SnO₂, in cells of 156 atoms, cooled at 30 K/ps", "note": "Over 21 of 24 sites, with a standard error of about 0.10.", "r²SCAN": 0.74, "HSE06": 0.76, "DD-PBE0": 0.76, "HISS": 0.79, "HSE06, relaxed": 0.75}, {"member": "Sn:Zn = 2:1, in cells of 152 atoms, cooled at 30 K/ps", "note": "Over 11 of 12 sites, with a standard error of about 0.13.", "r²SCAN": 0.63, "HSE06": 0.71, "DD-PBE0": 0.72, "HISS": 0.86, "HSE06, relaxed": 0.7}, {"member": "Sn:Zn = 1:1, in cells of 155 atoms, cooled at 30 K/ps", "note": "Over 21 of 24 sites, with a standard error of about 0.06.", "r²SCAN": 0.52, "HSE06": 0.54, "DD-PBE0": 0.55, "HISS": 0.6, "HSE06, relaxed": 0.54}, {"member": "Sn:Zn = 1:2, in cells of 154 atoms, cooled at 30 K/ps", "note": "Over 20 of 24 sites, with a standard error of about 0.08.", "r²SCAN": 0.48, "HSE06": 0.51, "DD-PBE0": 0.52, "HISS": 0.59, "HSE06, relaxed": 0.51}], "agreement": {"margin": 0.19, "all methods": {"on_each_member's_sign": {"agree": 4, "disagree": 0}, "on_each_pair's_order": {"agree": 1, "disagree": 0, "too_close_to_tell": 5}}, "HSE06 against r²SCAN": {"on_each_member's_sign": {"agree": 4, "disagree": 0}, "on_each_pair's_order": {"agree": 2, "disagree": 0, "too_close_to_tell": 4}, "mean_difference": 0.0375, "mean_absolute_difference_as_percent_of_the_mean_size": 6.3, "mean_absolute_difference_in_changes_between_members_as_percent_of_their_mean_size": null}, "DD-PBE0 against r²SCAN": {"on_each_member's_sign": {"agree": 4, "disagree": 0}, "on_each_pair's_order": {"agree": 2, "disagree": 0, "too_close_to_tell": 4}, "mean_difference": 0.045, "mean_absolute_difference_as_percent_of_the_mean_size": 7.6, "mean_absolute_difference_in_changes_between_members_as_percent_of_their_mean_size": null}, "HISS against r²SCAN": {"on_each_member's_sign": {"agree": 4, "disagree": 0}, "on_each_pair's_order": {"agree": 1, "disagree": 0, "too_close_to_tell": 5}, "mean_difference": 0.117, "mean_absolute_difference_as_percent_of_the_mean_size": 19.8, "mean_absolute_difference_in_changes_between_members_as_percent_of_their_mean_size": null}, "HSE06, relaxed against r²SCAN": {"on_each_member's_sign": {"agree": 4, "disagree": 0}, "on_each_pair's_order": {"agree": 2, "disagree": 0, "too_close_to_tell": 4}, "mean_difference": 0.0325, "mean_absolute_difference_as_percent_of_the_mean_size": 5.5, "mean_absolute_difference_in_changes_between_members_as_percent_of_their_mean_size": null}}}, {"quantity": "the mean over sites of log10 of the rate per second of the lowest hop found at charge +2 (the vacancy moves), at 400 °C", "methods_and_checks": ["Plane-wave PAW DFT, in periodic amorphous cells of 52 to 72 metal atoms that a learned potential quenched and r²SCAN relaxed. r²SCAN found the structures, and the hybrids are single points there. DD-PBE0 has 1/ε∞ of exact exchange, and HISS is a double range-separated hybrid. \"HSE06, relaxed\" is no single point, but has each structure converged again in HSE06. At each charge DFT relaxed starting structures about the site, and for a full shell that stayed there a learned potential proposed more. The lowest form at the site was taken, which needn't be the lowest in the cell. Where hops were searched, it then settled, step by step, into any lower minimum that it reaches with its electrons kept, either over less than 0.2 eV or, if that minimum is no hop away, by a way no higher than its lowest hop. Values are for the settled form unless they say otherwise. A vacancy lies at that O site of the perfect film which is left over when all O are matched to those by the least movement, so it can move while trapped electrons stay on some of the same metals. An ionised one often settles at another site, and its main level then includes that move. Annealing, which wasn't done, would let an ionised one find lower sites and the glass close up further about it, and so raise its levels. Where no other start held two electrons, some moved metals or an O by 1 to 3 Å to make room for them, and how fast such a form arises is unknown. A hop moves an O or H by over 1.5 Å to another site, or changes what an H is bonded to. It keeps any trapped electrons at every minimum and saddle on its way, and in r²SCAN has a barrier back of at least 0.15 eV. Its barrier is r²SCAN's highest saddle over the start, with no zero-point energy or correction for images. Where it has several, those within 0.1 eV of that one were tested too, and some lower ones, as where its prefactor is large. Its rate adds the waiting time over any of them that lengthens the wait by a quarter or more in some method. An untested one may still be the slowest. A rate is along that one way, and counts no time in any minimum but the start. A hop's end may fall further. A single hop may be undone, so these aren't the activation energies of diffusion. A hop is a site's lowest of its sort in r²SCAN, even where the defect would sooner ionise. A site has no value where none of that sort was converged, and may have none where its search suggests a lower one, so those that have one needn't be typical. Nor has it one in a method in which the hop is shallow, with a filled level at its start or a counted saddle over the conduction edge or within 0.3 eV of it. Rates are from harmonic transition-state theory with quantum modes and no thermal expansion, times Skodje and Truhlar's tunnelling factor for a parabolic barrier. A prefactor is one saddle's rate divided by exp(−barrier/kT), so it includes the zero-point energy, which the barrier leaves out. Every method's rate has r²SCAN's prefactor, in which any other mode within 15 cm⁻¹ of zero counts as 15. Two sites of a cell that give the same values, as where they lead to one form, count once. The methods share their sites, so they can agree on a difference that is only the sites' scatter, and the margin is only about one standard error of a difference. A random sample of defects was repeated, across some tens of amorphous oxides of In or Sn with various other cations. Against the RPA at the same structures, 227 barriers differed by 14% of their mean in r²SCAN, 8% in HSE06, 7% in DD-PBE0 and 18% in HISS (root mean squares). On average r²SCAN's were 7% lower, and HISS's 7% higher. The following tests are of the same methods in amorphous In–Ga–Zn oxides, and not in this film. Converged again in cells eight times as large, in r²SCAN at the lower cutoff, 61 barriers moved by 0.10 eV (root mean square; 12% of their mean), and most where the defect rearranges the film widely. Nine more had saddles whose filled level lay over r²SCAN's conduction edge or within 0.3 eV of it, and at least four of those ionised. Even with their electrons kept at the defect, the nine fell by 25% on average (17% in HSE06 at those structures), and two by over 75%. Nothing that this method gives for defects in this film has been checked against measurements. Against six measured amorphous oxides with Sn or Mg, HSE06's gaps were on average 31% too narrow, and HISS's and DD-PBE0's 12 and 15% off (root mean squares). What follows is of the same method in oxides of In, Ga and Zn alone. We found no measured barrier or rate that is known to be this defect's, so these values are unchecked. Models of films' anneals and transistors' drift that were built on like calculations have missed their tests against measurements."], "members": [{"member": "SnO₂, in cells of 156 atoms, cooled at 30 K/ps", "note": "Over 21 of 24 sites, with a standard error of about 0.65. At 1 of the 24 sites the hop is too fast for the theory in some method, and the mean takes its formula's rate all the same, up to kT/h.", "r²SCAN": 7.4, "HSE06": 7.2, "DD-PBE0": 7.2, "HISS": 6.9, "HSE06, relaxed": 7.2}, {"member": "Sn:Zn = 2:1, in cells of 152 atoms, cooled at 30 K/ps", "note": "Over 11 of 12 sites, with a standard error of about 0.75.", "r²SCAN": 8.8, "HSE06": 8.2, "DD-PBE0": 8.1, "HISS": 7.0, "HSE06, relaxed": 8.3}, {"member": "Sn:Zn = 1:1, in cells of 155 atoms, cooled at 30 K/ps", "note": "Over 21 of 24 sites, with a standard error of about 0.48.", "r²SCAN": 9.2, "HSE06": 9.0, "DD-PBE0": 8.9, "HISS": 8.6, "HSE06, relaxed": 9.0}, {"member": "Sn:Zn = 1:2, in cells of 154 atoms, cooled at 30 K/ps", "note": "Over 20 of 24 sites, with a standard error of about 0.61.", "r²SCAN": 9.3, "HSE06": 9.0, "DD-PBE0": 9.0, "HISS": 8.5, "HSE06, relaxed": 9.1}], "agreement": {"margin": 1.07, "all methods": {"on_each_member's_sign": {"agree": 4, "disagree": 0}, "on_each_pair's_order": {"agree": 2, "disagree": 0, "too_close_to_tell": 4}}, "HSE06 against r²SCAN": {"on_each_member's_sign": {"agree": 4, "disagree": 0}, "on_each_pair's_order": {"agree": 2, "disagree": 0, "too_close_to_tell": 4}, "mean_difference": -0.325, "mean_absolute_difference_as_percent_of_the_mean_size": 3.7, "mean_absolute_difference_in_changes_between_members_as_percent_of_their_mean_size": null}, "DD-PBE0 against r²SCAN": {"on_each_member's_sign": {"agree": 4, "disagree": 0}, "on_each_pair's_order": {"agree": 2, "disagree": 0, "too_close_to_tell": 4}, "mean_difference": -0.375, "mean_absolute_difference_as_percent_of_the_mean_size": 4.3, "mean_absolute_difference_in_changes_between_members_as_percent_of_their_mean_size": null}, "HISS against r²SCAN": {"on_each_member's_sign": {"agree": 4, "disagree": 0}, "on_each_pair's_order": {"agree": 2, "disagree": 0, "too_close_to_tell": 4}, "mean_difference": -0.925, "mean_absolute_difference_as_percent_of_the_mean_size": 10.7, "mean_absolute_difference_in_changes_between_members_as_percent_of_their_mean_size": null}, "HSE06, relaxed against r²SCAN": {"on_each_member's_sign": {"agree": 4, "disagree": 0}, "on_each_pair's_order": {"agree": 3, "disagree": 0, "too_close_to_tell": 3}, "mean_difference": -0.275, "mean_absolute_difference_as_percent_of_the_mean_size": 3.2, "mean_absolute_difference_in_changes_between_members_as_percent_of_their_mean_size": null}}}, {"quantity": "the mean over sites of the barrier of the lowest hop found at charge 0 (the vacancy moves), in eV", "methods_and_checks": ["Plane-wave PAW DFT, in periodic amorphous cells of 52 to 72 metal atoms that a learned potential quenched and r²SCAN relaxed. r²SCAN found the structures, and the hybrids are single points there. DD-PBE0 has 1/ε∞ of exact exchange, and HISS is a double range-separated hybrid. \"HSE06, relaxed\" is no single point, but has each structure converged again in HSE06. At each charge DFT relaxed starting structures about the site, and for a full shell that stayed there a learned potential proposed more. The lowest form at the site was taken, which needn't be the lowest in the cell. Where hops were searched, it then settled, step by step, into any lower minimum that it reaches with its electrons kept, either over less than 0.2 eV or, if that minimum is no hop away, by a way no higher than its lowest hop. Values are for the settled form unless they say otherwise. A vacancy lies at that O site of the perfect film which is left over when all O are matched to those by the least movement, so it can move while trapped electrons stay on some of the same metals. An ionised one often settles at another site, and its main level then includes that move. Annealing, which wasn't done, would let an ionised one find lower sites and the glass close up further about it, and so raise its levels. Where no other start held two electrons, some moved metals or an O by 1 to 3 Å to make room for them, and how fast such a form arises is unknown. A hop moves an O or H by over 1.5 Å to another site, or changes what an H is bonded to. It keeps any trapped electrons at every minimum and saddle on its way, and in r²SCAN has a barrier back of at least 0.15 eV. Its barrier is r²SCAN's highest saddle over the start, with no zero-point energy or correction for images. Where it has several, those within 0.1 eV of that one were tested too, and some lower ones, as where its prefactor is large. Its rate adds the waiting time over any of them that lengthens the wait by a quarter or more in some method. An untested one may still be the slowest. A rate is along that one way, and counts no time in any minimum but the start. A hop's end may fall further. A single hop may be undone, so these aren't the activation energies of diffusion. A hop is a site's lowest of its sort in r²SCAN, even where the defect would sooner ionise. A site has no value where none of that sort was converged, and may have none where its search suggests a lower one, so those that have one needn't be typical. Nor has it one in a method in which the hop is shallow, with a filled level at its start or a counted saddle over the conduction edge or within 0.3 eV of it. Two sites of a cell that give the same values, as where they lead to one form, count once. The methods share their sites, so they can agree on a difference that is only the sites' scatter, and the margin is only about one standard error of a difference. A random sample of defects was repeated, across some tens of amorphous oxides of In or Sn with various other cations. Against the RPA at the same structures, 227 barriers differed by 14% of their mean in r²SCAN, 8% in HSE06, 7% in DD-PBE0 and 18% in HISS (root mean squares). On average r²SCAN's were 7% lower, and HISS's 7% higher. The following tests are of the same methods in amorphous In–Ga–Zn oxides, and not in this film. Converged again in cells eight times as large, in r²SCAN at the lower cutoff, 61 barriers moved by 0.10 eV (root mean square; 12% of their mean), and most where the defect rearranges the film widely. Nine more had saddles whose filled level lay over r²SCAN's conduction edge or within 0.3 eV of it, and at least four of those ionised. Even with their electrons kept at the defect, the nine fell by 25% on average (17% in HSE06 at those structures), and two by over 75%. Nothing that this method gives for defects in this film has been checked against measurements. Against six measured amorphous oxides with Sn or Mg, HSE06's gaps were on average 31% too narrow, and HISS's and DD-PBE0's 12 and 15% off (root mean squares). What follows is of the same method in oxides of In, Ga and Zn alone. We found no measured barrier or rate that is known to be this defect's, so these values are unchecked. Models of films' anneals and transistors' drift that were built on like calculations have missed their tests against measurements."], "members": [{"member": "SnO₂, in cells of 156 atoms, cooled at 30 K/ps", "note": "Over 6 of 24 sites, with a standard error of about 0.22. In r²SCAN the defect would probably ionise first at 6 of them, and the hop is shallow at 4 of them, where a larger cell would probably lower its barrier.", "DD-PBE0": 2.16}, {"member": "Sn:Zn = 2:1, in cells of 152 atoms, cooled at 30 K/ps", "note": "Over 4 of 12 sites, with a standard error of about 0.30. In r²SCAN the defect would probably ionise first at 3 of them, and the hop is shallow at 4 of them, where a larger cell would probably lower its barrier.", "DD-PBE0": 2.45, "HISS": 2.83}, {"member": "Sn:Zn = 1:1, in cells of 155 atoms, cooled at 30 K/ps", "note": "Over 18 of 24 sites, with a standard error of about 0.13. In r²SCAN the defect would probably ionise first at 15 of them, and the hop is shallow at 12 of them, where a larger cell would probably lower its barrier.", "DD-PBE0": 1.63}, {"member": "Sn:Zn = 1:2, in cells of 154 atoms, cooled at 30 K/ps", "note": "Over 18 of 24 sites, with a standard error of about 0.10. In r²SCAN the defect would probably ionise first at 15 of them, and the hop is shallow at 14 of them, where a larger cell would probably lower its barrier.", "DD-PBE0": 1.46}]}, {"quantity": "the mean over sites of log10 of the rate per second of the lowest hop found at charge 0 (the vacancy moves), at 400 °C", "methods_and_checks": ["Plane-wave PAW DFT, in periodic amorphous cells of 52 to 72 metal atoms that a learned potential quenched and r²SCAN relaxed. r²SCAN found the structures, and the hybrids are single points there. DD-PBE0 has 1/ε∞ of exact exchange, and HISS is a double range-separated hybrid. \"HSE06, relaxed\" is no single point, but has each structure converged again in HSE06. At each charge DFT relaxed starting structures about the site, and for a full shell that stayed there a learned potential proposed more. The lowest form at the site was taken, which needn't be the lowest in the cell. Where hops were searched, it then settled, step by step, into any lower minimum that it reaches with its electrons kept, either over less than 0.2 eV or, if that minimum is no hop away, by a way no higher than its lowest hop. Values are for the settled form unless they say otherwise. A vacancy lies at that O site of the perfect film which is left over when all O are matched to those by the least movement, so it can move while trapped electrons stay on some of the same metals. An ionised one often settles at another site, and its main level then includes that move. Annealing, which wasn't done, would let an ionised one find lower sites and the glass close up further about it, and so raise its levels. Where no other start held two electrons, some moved metals or an O by 1 to 3 Å to make room for them, and how fast such a form arises is unknown. A hop moves an O or H by over 1.5 Å to another site, or changes what an H is bonded to. It keeps any trapped electrons at every minimum and saddle on its way, and in r²SCAN has a barrier back of at least 0.15 eV. Its barrier is r²SCAN's highest saddle over the start, with no zero-point energy or correction for images. Where it has several, those within 0.1 eV of that one were tested too, and some lower ones, as where its prefactor is large. Its rate adds the waiting time over any of them that lengthens the wait by a quarter or more in some method. An untested one may still be the slowest. A rate is along that one way, and counts no time in any minimum but the start. A hop's end may fall further. A single hop may be undone, so these aren't the activation energies of diffusion. A hop is a site's lowest of its sort in r²SCAN, even where the defect would sooner ionise. A site has no value where none of that sort was converged, and may have none where its search suggests a lower one, so those that have one needn't be typical. Nor has it one in a method in which the hop is shallow, with a filled level at its start or a counted saddle over the conduction edge or within 0.3 eV of it. Rates are from harmonic transition-state theory with quantum modes and no thermal expansion, times Skodje and Truhlar's tunnelling factor for a parabolic barrier. A prefactor is one saddle's rate divided by exp(−barrier/kT), so it includes the zero-point energy, which the barrier leaves out. Every method's rate has r²SCAN's prefactor, in which any other mode within 15 cm⁻¹ of zero counts as 15. Two sites of a cell that give the same values, as where they lead to one form, count once. The methods share their sites, so they can agree on a difference that is only the sites' scatter, and the margin is only about one standard error of a difference. A random sample of defects was repeated, across some tens of amorphous oxides of In or Sn with various other cations. Against the RPA at the same structures, 227 barriers differed by 14% of their mean in r²SCAN, 8% in HSE06, 7% in DD-PBE0 and 18% in HISS (root mean squares). On average r²SCAN's were 7% lower, and HISS's 7% higher. The following tests are of the same methods in amorphous In–Ga–Zn oxides, and not in this film. Converged again in cells eight times as large, in r²SCAN at the lower cutoff, 61 barriers moved by 0.10 eV (root mean square; 12% of their mean), and most where the defect rearranges the film widely. Nine more had saddles whose filled level lay over r²SCAN's conduction edge or within 0.3 eV of it, and at least four of those ionised. Even with their electrons kept at the defect, the nine fell by 25% on average (17% in HSE06 at those structures), and two by over 75%. Nothing that this method gives for defects in this film has been checked against measurements. Against six measured amorphous oxides with Sn or Mg, HSE06's gaps were on average 31% too narrow, and HISS's and DD-PBE0's 12 and 15% off (root mean squares). What follows is of the same method in oxides of In, Ga and Zn alone. We found no measured barrier or rate that is known to be this defect's, so these values are unchecked. Models of films' anneals and transistors' drift that were built on like calculations have missed their tests against measurements."], "members": [{"member": "SnO₂, in cells of 156 atoms, cooled at 30 K/ps", "note": "Over 6 of 24 sites, with a standard error of about 1.71. In r²SCAN the defect would probably ionise first at 6 of them, and the hop is shallow at 4 of them, where a larger cell would probably lower its barrier.", "DD-PBE0": -2.2}, {"member": "Sn:Zn = 2:1, in cells of 152 atoms, cooled at 30 K/ps", "note": "Over 4 of 12 sites, with a standard error of about 2.08. In r²SCAN the defect would probably ionise first at 3 of them, and the hop is shallow at 4 of them, where a larger cell would probably lower its barrier.", "DD-PBE0": -3.6, "HISS": -6.4}, {"member": "Sn:Zn = 1:1, in cells of 155 atoms, cooled at 30 K/ps", "note": "Over 18 of 24 sites, with a standard error of about 0.99. In r²SCAN the defect would probably ionise first at 15 of them, and the hop is shallow at 12 of them, where a larger cell would probably lower its barrier.", "DD-PBE0": 1.5}, {"member": "Sn:Zn = 1:2, in cells of 154 atoms, cooled at 30 K/ps", "note": "Over 15 of 24 sites, with a standard error of about 0.59. In r²SCAN the defect would probably ionise first at 12 of them, and the hop is shallow at 12 of them, where a larger cell would probably lower its barrier.", "DD-PBE0": 3.0}]}]}